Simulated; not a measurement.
{"formula": "Sc3Sn", "space_group": "I4/mmm", "property": "Bader charges", "method": {"name": "r²SCAN, with Bader's analysis of the density", "program": "our DFT code", "known_error": "In our tests on over 100 crystals, our DFT code's and VASP's mean charges of an element differed by 0.01 e in the median, and by about 0.3 e at most, in perchlorates, where our DFT code's match a calculation with all the electrons."}, "notes": ["Sites are numbered by element in the order of the structure's list, and are given only where an element's atoms differ by 0.05 e or more.", "A Bader charge is not an oxidation state: in a salt it's usually smaller, and in an alloy it also counts how the atoms share the space.", "Our own script averages the atoms' charges, and gives any maximum of the density on a bond between two like atoms of a non-metal or metalloid to those atoms.", "Electrons between the atoms, as in an electride, count as an atom's unless the density has a maximum there.", "The values leave out spin–orbit coupling."], "caution": "The crystal's structure or ground state is in some doubt; see the notes after the results.", "values": {"mean_charges_e": {"Sc": 0.73, "Sn": -2.2}, "charges_of_unlike_sites_e": {"Sc1": 0.26, "Sc2": 0.97}, "mean_basin_volumes_Å3": {"Sc": 17.7, "Sn": 38.9}}, "structure": {"cell": {"a": 4.331, "c": 9.803}, "sites": [["Sc", "2a", 0, 0, 0], ["Sc", "4d", 0, 0.5, 0.25], ["Sn", "2b", 0, 0, 0.5]], "relaxed_in": "r²SCAN", "starting_structure": "a calculated one from the Alexandria database"}, "ground_state": {"method": "r²SCAN", "program": "our DFT code", "energy_above_hull_meV_per_atom": 55, "magnetic_order": "ferromagnetic", "kind_of_order_is_decided_in_this_method": false}, "notes_on_the_results": {"notes": ["The remaining notes are on the crystal's structure and ground state.", "The crystal lies 55 meV per atom above another structure of this formula, one from the Materials Project in space group P6_3/mmc.", "The magnetic order is undecided, since the lowest states are too close to rank with confidence. DFT often gives a metal weak moments that the real one lacks, so this one's may not be real."]}, "run_times": {"this_property": ["Our DFT code, r²SCAN single point with Bader charges (4 atoms, 2,304 k-points, spin-polarised): 69 s on 4 vCPUs (Intel Xeon)."]}}